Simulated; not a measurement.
{"formula": "Al2SnO(BO3)2", "space_group": "R32", "property": "dielectric response", "method": {"name": "r²SCAN perturbation theory, at 0 K", "program": "dft", "known_error": "In our tests against measurements, in r²SCAN, electronic permittivities of main-group and closed-shell compounds were typically 4% too high (65 crystals), and static ones under 20 were 4% off (85, mostly measured at room temperature)."}, "notes": ["The indices and the reflectance, at normal incidence, hold well below the gap and above the vibrations, and the polarisability is by Clausius and Mossotti's relation. A single permittivity is a mean over directions, and the single index and the reflectance follow from the mean electronic permittivity. The principal indices are listed lowest first, and the birefringence is their spread.", "Tensors have x along a and y in the plane of a and b, and a Born tensor is that of the atom at its site's listed position, with a row for each direction of the field. An element's sites are numbered in the structure's order.", "The listed frequencies are harmonic, at Γ and transverse, with each degenerate set given once. Stability away from Γ wasn't calculated.", "The static permittivity is for a cell that keeps its shape, so it leaves out any part from a piezoelectric strain.", "The values leave out spin–orbit coupling.", "The remaining notes are on the crystal's structure and ground state.", "The gap in r²SCAN is typically 20 to 30% too narrow, by our tests."], "values": {"static_permittivity": 10.5, "electronic_permittivity": 2.89, "ionic_permittivity": 7.65, "refractive_index": 1.7, "principal_refractive_indices": [1.611, 1.745, 1.745], "birefringence": 0.134, "reflectance_below_the_gap": 0.067, "electronic_polarisability_Å3_per_formula_unit": 15.4, "static_permittivity_tensor": [[13.0, 0, 0], [0, 13.0, 0], [0, 0, 5.6]], "electronic_permittivity_tensor": [[3.04, 0, 0], [0, 3.04, 0], [0, 0, 2.59]], "born_charges_e": [{"site": "Al", "mean": 2.85, "tensor": [[2.66, 0.06, 0], [-0.06, 2.66, 0], [0, 0, 3.22]]}, {"site": "Sn", "mean": 3.14, "tensor": [[3.25, 0, 0], [0, 3.25, 0], [0, 0, 2.91]]}, {"site": "B", "mean": 2.13, "tensor": [[2.95, 0.31, 0], [-0.31, 2.95, 0], [0, 0, 0.48]]}, {"site": "O1", "mean": -1.83, "tensor": [[-1.2, 0, 0], [0, -1.2, 0], [0, 0, -3.11]]}, {"site": "O2", "mean": -1.87, "tensor": [[-2.6, -0.15, 0.27], [0, -1.82, -0.57], [0.03, -0.49, -1.2]]}], "infrared_active_frequencies_cm-1": [34, 103, 115, 161, 229, 241, 288, 420, 482, 494, 713, 720, 726, 1031, 1099, 1272, 1277], "permittivity_that_each_adds": [1.74, 3.36, 0.01, 0.58, 0.16, 0.0, 0.15, 0.26, 0.76, 0.02, 0.0, 0.07, 0.1, 0.0, 0.09, 0.28, 0.06], "other_optical_frequencies_cm-1": [214, 374, 648, 767, 1040], "highest_polar_longitudinal_frequency_cm-1": 1385}, "structure": {"cell": {"a": 4.888, "c": 24.153}, "sites": [["Al", "6c", 0, 0, 0.4305], ["Sn", "3a", 0, 0, 0], ["B", "6c", 0, 0, 0.2648], ["O", "3b", 0, 0, 0.5], ["O", "18f", 0.0306, 0.6147, 0.9335]], "relaxed_in": "r²SCAN", "starting_structure": "a calculated one from the Open Quantum Materials Database"}, "ground_state": {"method": "r²SCAN", "program": "dft", "energy_above_hull_meV_per_atom": 118, "magnetic_order": "none"}, "notes_on_the_results": {"notes": ["Of the 7.65 that the ions add to the mean permittivity, 3.36 comes from the vibration at 103 cm⁻¹ (kinetic energy 61% Sn and 25% O), 1.74 from that at 34 cm⁻¹ (79% O and 12% Al) and 0.76 from that at 482 cm⁻¹ (51% O and 46% Al). The polar vibrations' mean frequency, weighted by what each adds and taken over inverse squares, is 64 cm⁻¹.", "The lowest optical vibration's kinetic energy is 79% O and 12% Al, and the highest one's 72% B and 28% O."]}, "run_times": {"this_property": ["r²SCAN DFPT Γ-point phonons, permittivity and Born charges with their ground state (12 atoms, 64 k-points, further k-points of its own for the field's response): 27 s on 16 vCPUs (Intel Xeon)."]}}